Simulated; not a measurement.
{"formula": "La3NiC4", "space_group": "C2/m", "property": "electric field gradients and quadrupole couplings", "method": {"name": "r²SCAN", "program": "our DFT code", "known_error": "In our tests on 74 crystals, 83 quadrupole couplings of various elements lay typically 10% from the measured ones, and within 25% four times in five, though small ones can be far off."}, "notes": ["The gradients are for atoms at rest. Vzz is the tensor's principal value of largest size. A coupling is the size of eQVzz/h, for the isotope's tabulated quadrupole moment Q (Stone, IAEA, INDC(NDS)-0833, 2021). A site's number counts its element's sites in the structure's order.", "The gradient at Ni is less sure than the known error says. In our repeats of gradients over 0.3 × 10²¹ V/m² that passed our other checks, our DFT code's and VASP's sizes differed by over a quarter at 17 of 48 sites of Ni and 12 of 44 of Ir, against 4% of all others."], "caution": "Some of these results are doubtful; see the notes after them.", "values": {"sites": {"La1": {"Vzz_1e21_V_per_m2": 35.7, "asymmetry": 0.02, "Vzz_axis": "at 76° to its shortest bond (to C)", "isotope": "139La", "quadrupole_coupling_size_MHz": 178, "highest_NQR_line_MHz": 38.1}, "La2": {"Vzz_1e21_V_per_m2": 9.7, "asymmetry": 0.51, "Vzz_axis": "at 42° to its shortest bond (to C)", "isotope": "139La", "quadrupole_coupling_size_MHz": 48.3, "highest_NQR_line_MHz": 10.1}, "Ni": {"Vzz_1e21_V_per_m2": -5.07, "asymmetry": 0.33, "isotope": "61Ni", "quadrupole_coupling_size_MHz": 19.9, "highest_NQR_line_MHz": 10.1}, "C1": {"Vzz_1e21_V_per_m2": -4.06, "asymmetry": 0.05}, "C2": {"Vzz_1e21_V_per_m2": -3.93, "asymmetry": 0.04}}}, "structure": {"cell": {"a": 16.391, "b": 3.868, "c": 4.425, "beta": 99.68}, "sites": [["La", "2a", 0, 0, 0], ["La", "4i", 0.1758, 0, 0.7106], ["Ni", "2d", 0, 0.5, 0.5], ["C", "4i", 0.3373, 0, 0.7794], ["C", "4i", 0.4061, 0, 0.6574]], "relaxed_in": "r²SCAN", "starting_structure": "a calculated one from the Alexandria database"}, "ground_state": {"method": "r²SCAN", "program": "our DFT code", "energy_above_hull_meV_per_atom": 6, "magnetic_order": "none"}, "notes_on_the_results": {"notes": ["At Ni, C1 and C2, a coarser mesh of k-points may change the gradient by up to a quarter, or by 0.04 × 10²¹ V/m² where it is small."]}, "run_times": {"this_property": ["Our DFT code, r²SCAN single point with electric field gradients, 2 runs (8 atoms): 16 s (1,620 k-points) and 17 s (2,880 k-points) on 16 vCPUs (AMD EPYC)."]}}